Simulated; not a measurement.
{"formula": "Fe4AlSi3", "space_group": "P4/mmm", "property": "surface energy and work function", "of": {"face": "(1 0 0)", "terminations": ["Fe2AlSi, with Fe2Si2 at 1.94 Å beneath it as cut", "Fe2Si2, with Fe2AlSi at 1.94 Å beneath it as cut"]}, "method": {"name": "r²SCAN on a slab", "program": "dft", "known_error": "In our r²SCAN tests, work functions were 0.2 eV too low on average and up to 0.7 (37 faces of 16 crystals), and five elements' mean surface energies within 21% of measurement; compounds' are untested."}, "notes": ["The slab has no spin, so any moment that Fe would take up at the face is left out.", "The surface stress is rough: in our test on one face of a metal, it went from 0.8 to 1.9 N/m with the mesh and the thickness.", "The cut breaks 28.1 Fe–Si (2.36 to 2.40 Å), 18.7 Fe–Fe (2.75 Å), 9.4 Al–Si (2.75 Å) and 9.4 Fe–Al (2.40 Å) bonds per nm², for the two new faces together.", "The slab's two sides differ, so its energy and stress are their means, and any pair of numbers is in the order of the terminations.", "The slab is bare and stoichiometric. A learned potential (PET-OMat) chose its cut and starting positions, from which r²SCAN relaxed it, with its middle held. A reconstruction may have been missed, and no other thickness was tried.", "The remaining notes are on the crystal's structure and ground state.", "r²SCAN puts the magnetic metals Cr, Fe and Co too low in energy beside many of their compounds, so one that has been made can seem unstable, most of all where that element is among its competing phases."], "values": {"mean_surface_energy_J_per_m2": 2.42, "work_function_eV": [4.88, 4.84], "mean_tensile_surface_stress_averaged_over_directions_N_per_m": 3.7, "outer_atoms_move_out_from_slab_middle_A": [{"Fe": -0.06, "Al": 0.15, "Si": 0.02}, {"Fe": 0.01, "Si": -0.01}]}, "structure": {"cell": {"a": 3.883, "c": 5.505}, "sites": [["Fe", "4i", 0, 0.5, 0.2576], ["Al", "1a", 0, 0, 0], ["Si", "1b", 0, 0, 0.5], ["Si", "1c", 0.5, 0.5, 0], ["Si", "1d", 0.5, 0.5, 0.5]], "relaxed_in": "r²SCAN", "starting_structure": "a calculated one from the Alexandria database", "slab": {"atoms": 24, "thickness_A": 11.6, "surface_cell": {"a": 3.88, "b": 5.51, "gamma": 90.0}}}, "ground_state": {"method": "r²SCAN", "program": "dft", "energy_above_hull_meV_per_atom": 1, "magnetic_order": "none"}, "run_times": {"this_property": ["The learned potential PET-OMat, first guess at the structure, which DFT may not use (8 atoms): 10 s on 4 vCPUs (AMD EPYC).", "The learned potential PET-OMat, screening and relaxations of candidate slabs, 4 runs (at most 112 atoms): from 25 s (1 face) to 3.0 min (13 faces) on 16 vCPUs (AMD EPYC), summing to 5.4 min.", "r²SCAN relaxation in a fixed cell, 5 runs (cell with vacuum): from 29 s (24 atoms, 70 k-points, 5 steps) to 76 s (32 atoms, 60 k-points, 7 steps) on 16 vCPUs, summing to 4.1 min.", "r²SCAN single point, 6 runs: from 11 s (16 atoms, 1,200 k-points) to 65 s (32 atoms, 126 k-points, cell with vacuum) on 16 vCPUs (AMD EPYC), summing to 4.1 min.", "r²SCAN single point, 3 runs (8 atoms): from 18 s (2,352 k-points) to 53 s (2,646 k-points) on 4 vCPUs (AMD EPYC), summing to 1.7 min.", "Together these used 3.7 vCPU-hours.", "These runs were for 5 cuts of its faces together."]}}